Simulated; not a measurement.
{"material": "amorphous Nb₅₉Ta₄₁ oxide", "family": "optical oxide films and glasses", "design": {"base": "Ta", "second": "Nb", "second_percent": 59, "third": null, "third_percent": 0, "fourth": null, "fourth_percent": 0}, "nominal_atomic_percent": {"Nb": 16.86, "O": 71.43, "Ta": 11.71}, "method": "One cell of this glass, which learned potentials quenched from the melt and DFT then relaxed. One cell's values scatter about the glass's. Springs kept the hot anions from pairing. So fast a quench leaves more disorder than a real glass has, and the composition may really crystallise or unmix. VASP then calculated the cells in r²SCAN+rVV10 at one k-point, without spin. A cell counts as relaxed if no force is over 0.15 eV/Å. A learned potential proposes how the ions follow a strain or a field, and directions in which it slides are pinned. That can leave one cell's modulus a fifth too high. The moduli are Voigt's averages, an upper bound. Neighbours are counted within 1.32 times the cation's usual distance to its three nearest anions, and their means are over the cations. The mean bond length averages each kind of bond's median. The formation energy is from the elements' crystals and molecules, whose runs had their own cutoff and k-meshes, with no correction. The electrons' responses are plain r²SCAN's. The spectrum is of independent electrons on a finer mesh, with the empty bands raised by HSE06's shift. Tauc's line is fitted where α is 30,000 to 200,000 per cm, and no gap is given where it ends well below the cells' lowest transitions. The index is at 633 nm, from ε∞ in a finite field, with that spectrum's dispersion.", "check_against_measurements": {"summary": "Against measurements on dense films and bulk glasses of oxides and oxynitrides, this method's mean error, and its root-mean-square error in a change, were: density 1% low and 5% (45 cases); Young's modulus 18% low and 21% (29 cases); index 1% high and 3% (34 cases); dielectric constant κ 3% low and 37% (76 cases); Tauc gap 13% low and 23% (31 cases, and 1 with no value). Over amorphous materials of all sorts, they were 1% high and 2% for 50 bond lengths, and 1% high and 13% for 53 coordination numbers. No formation energy or thermal conductivity was compared.", "properties": {"density": {"bar": "met", "least_change_taken_as_resolved": "12%"}, "Young's modulus": {"bar": "missed, with an error in a change of 21% (23% among films), against a bar of 11% and 64% for predicting no change", "least_change_taken_as_resolved": "26%"}, "refractive index": {"bar": "missed, with an error in a change of 4.1% among films, against a bar of 3.5% and 19% for predicting no change", "least_change_taken_as_resolved": "7%"}, "dielectric constant κ": {"bar": "missed, with an error in a change of 37% (45% among films), against a bar of 15% and 90% for predicting no change", "least_change_taken_as_resolved": "57%"}, "Tauc gap": {"bar": "missed, with an error in a change of 23%, against a bar of 9% and 39% for predicting no change", "least_change_taken_as_resolved": "26%"}, "mean bond length": {"bar": "missed, with an error in a change of 2.7% among films, against a bar of 2% and 22% for predicting no change", "least_change_taken_as_resolved": "4%"}, "mean coordination number": {"bar": "missed, with an error in a change of 13% (15% among films), against a bar of 10% and 69% for predicting no change", "least_change_taken_as_resolved": "17%"}}}, "atoms_in_the_cell": {"Nb": 16, "O": 70, "Ta": 12}, "density_g_per_cm3": 6.108, "youngs_modulus_gpa": 97.936, "mean_coordination": 5.857, "mean_bond_length_angstrom": 1.97, "formation_energy_ev_per_atom": -2.944, "bulk_modulus_gpa": 77.38, "shear_modulus_gpa": 37.987, "failures": [], "structure_from_the_learned_potential": {"cubic_cell_side_angstrom": 10.934, "positions_angstrom": {"Nb": [[9.858, 2.096, 9.189], [2.225, 6.956, 5.567], [7.395, 3.279, 0.101], [0.995, 0.404, 6.635], [9.554, 10.581, 4.457], [10.486, 1.112, 1.289], [10.093, 2.953, 5.588], [4.089, 6.003, 2.81], [3.934, 1.629, 10.428], [9.434, 9.332, 10.174], [6.384, 10.374, 8.555], [0.958, 8.212, 2.997], [4.137, 7.996, 8.679], [0.525, 5.17, 8.389], [10.149, 8.03, 6.709], [5.538, 4.984, 5.981]], "O": [[0.519, 7.767, 5.011], [10.547, 9.989, 6.147], [6.048, 9.915, 1.384], [4.548, 9.667, 7.321], [4.024, 3.864, 6.273], [5.854, 8.771, 5.066], [9.113, 10.422, 0.904], [9.61, 2.44, 0.339], [0.684, 6.884, 7.299], [6.951, 5.934, 4.855], [8.46, 1.302, 5.335], [2.725, 8.652, 9.609], [10.546, 0.456, 9.962], [2.277, 5.094, 9.053], [1.246, 10.395, 8.223], [8.769, 8.673, 5.288], [6.73, 3.541, 6.547], [7.133, 1.454, 0.611], [5.071, 0.804, 5.276], [0.343, 5.066, 1.177], [1.913, 5.171, 5.892], [5.706, 3.174, 4.271], [4.556, 7.724, 2.146], [0.177, 3.434, 9.282], [5.858, 6.443, 7.066], [2.293, 8.928, 1.931], [8.793, 7.748, 10.899], [0.014, 9.852, 3.45], [9.734, 8.817, 8.345], [8.722, 3.822, 4.577], [3.262, 7.343, 7.099], [10.166, 1.662, 7.38], [4.187, 3.101, 9.222], [3.305, 5.486, 1.012], [2.503, 10.787, 5.798], [9.378, 1.049, 2.808], [4.241, 6.019, 4.762], [8.091, 2.756, 9.256], [5.718, 4.078, 10.877], [10.56, 6.052, 9.713], [7.077, 8.891, 7.434], [7.976, 10.515, 9.443], [8.751, 5.916, 2.409], [0.548, 3.575, 4.554], [1.697, 2.3, 6.669], [10.402, 4.278, 6.937], [7.589, 3.475, 2.03], [8.79, 6.78, 6.805], [10.712, 7.492, 1.861], [0.81, 2.436, 2.072], [5.771, 5.32, 2.633], [3.508, 10.484, 0.233], [10.883, 1.158, 5.011], [2.369, 1.128, 9.627], [6.591, 1.077, 3.311], [0.293, 8.972, 10.505], [5.519, 8.935, 9.554], [4.186, 10.614, 3.287], [4.421, 1.822, 1.491], [8.488, 4.915, 0.024], [4.57, 6.335, 9.51], [2.883, 4.282, 3.216], [2.68, 3.272, 0.228], [5.299, 0.707, 9.591], [8.112, 9.945, 3.407], [3.061, 2.01, 4.154], [2.138, 6.707, 3.466], [1.113, 0.1, 0.951], [6.627, 0.831, 7.239], [3.139, 8.584, 4.786]], "Ta": [[7.624, 4.8, 3.307], [9.725, 6.152, 0.633], [3.862, 4.721, 10.193], [1.746, 3.968, 1.704], [4.164, 9.538, 1.755], [7.184, 7.731, 5.997], [2.403, 3.363, 5.326], [4.292, 9.889, 5.462], [6.702, 1.853, 5.657], [4.737, 1.719, 3.325], [1.67, 10.291, 10.174], [7.484, 0.063, 1.924]]}}, "structure_relaxed_by_dft": {"cubic_cell_side_angstrom": 10.911, "positions_angstrom": {"Nb": [[9.814, 2.074, 9.186], [2.266, 6.941, 5.542], [7.369, 3.272, 0.087], [0.989, 0.411, 6.652], [9.531, 10.531, 4.469], [10.468, 1.107, 1.302], [10.081, 2.915, 5.578], [4.08, 6.004, 2.805], [3.93, 1.644, 10.39], [9.417, 9.324, 10.148], [6.381, 10.37, 8.517], [0.975, 8.219, 2.983], [4.16, 8.011, 8.672], [0.512, 5.163, 8.379], [10.151, 7.996, 6.692], [5.522, 4.923, 5.972]], "O": [[0.547, 7.76, 4.988], [10.553, 9.953, 6.139], [6.061, 9.91, 1.402], [4.571, 9.662, 7.319], [3.989, 3.856, 6.239], [5.849, 8.767, 5.081], [9.069, 10.39, 0.927], [9.555, 2.42, 0.342], [0.702, 6.859, 7.284], [6.929, 5.916, 4.855], [8.496, 1.234, 5.328], [2.729, 8.615, 9.614], [10.522, 0.447, 9.987], [2.259, 5.101, 9.03], [1.223, 10.371, 8.246], [8.743, 8.673, 5.3], [6.705, 3.483, 6.532], [7.087, 1.456, 0.626], [5.028, 0.844, 5.271], [0.334, 5.055, 1.166], [1.902, 5.165, 5.85], [5.677, 3.228, 4.249], [4.556, 7.716, 2.137], [0.152, 3.416, 9.265], [5.849, 6.389, 7.052], [2.306, 8.93, 1.898], [8.753, 7.749, 10.896], [0.004, 9.851, 3.406], [9.707, 8.767, 8.329], [8.656, 3.736, 4.585], [3.271, 7.386, 7.061], [10.152, 1.624, 7.377], [4.145, 3.115, 9.158], [3.277, 5.481, 1.016], [2.525, 10.771, 5.861], [9.343, 1.061, 2.819], [4.217, 6.045, 4.762], [8.047, 2.742, 9.213], [5.669, 4.051, 10.855], [10.524, 6.051, 9.699], [7.044, 8.802, 7.47], [7.992, 10.532, 9.399], [8.739, 5.886, 2.423], [0.526, 3.581, 4.499], [1.655, 2.322, 6.648], [10.386, 4.242, 6.912], [7.566, 3.464, 2.017], [8.798, 6.734, 6.762], [10.704, 7.482, 1.855], [0.817, 2.436, 2.044], [5.771, 5.327, 2.623], [3.53, 10.491, 0.216], [10.909, 1.143, 4.99], [2.346, 1.142, 9.63], [6.591, 1.12, 3.386], [0.293, 8.942, 10.504], [5.502, 8.954, 9.584], [4.206, 10.602, 3.284], [4.4, 1.811, 1.488], [8.455, 4.901, 0.035], [4.569, 6.33, 9.474], [2.913, 4.237, 3.23], [2.684, 3.269, 0.222], [5.294, 0.74, 9.502], [8.067, 9.92, 3.434], [3.009, 1.955, 4.146], [2.141, 6.684, 3.411], [1.112, 0.084, 0.977], [6.672, 0.752, 7.127], [3.113, 8.616, 4.711]], "Ta": [[7.593, 4.768, 3.31], [9.693, 6.154, 0.639], [3.85, 4.721, 10.162], [1.754, 3.981, 1.706], [4.179, 9.53, 1.74], [7.168, 7.691, 5.997], [2.364, 3.358, 5.275], [4.285, 9.882, 5.439], [6.718, 1.824, 5.563], [4.693, 1.741, 3.329], [1.681, 10.251, 10.172], [7.487, 0.091, 1.95]]}}, "run_times": ["melt and quench on the learned potential PET-MAD-S 1.6 (with VASP's single points, to correct its pressure), 6 runs (98 atoms): 3,402 to 9,031 s each on 4 vCPUs (AMD EPYC, Intel Xeon).", "r²SCAN+rVV10 relaxation in VASP, 6 runs (98 atoms): 606 to 1,140 s each on 16 vCPUs (AMD EPYC, Intel Xeon).", "r²SCAN response to a field in VASP, 4 runs (98 atoms): 2,530 to 7,591 s each on 16 vCPUs (AMD EPYC).", "r²SCAN+rVV10 force constants in VASP, 4 runs (98 atoms): 574 to 782 s each on 16 vCPUs (AMD EPYC, Intel Xeon).", "r²SCAN+rVV10 elastic constants in VASP, 6 runs (98 atoms): 989 to 1,496 s each on 16 vCPUs (AMD EPYC).", "HSE06 levels in VASP, 4 runs (98 atoms): 254 to 337 s each on 16 vCPUs (AMD EPYC).", "r²SCAN optical spectrum in VASP, 4 runs (98 atoms): 640 to 1,044 s each on 16 vCPUs (AMD EPYC).", "r²SCAN response to a field in VASP (again, by damped steps, as the Born charges had missed their sum rule) (98 atoms): 3,090 s on 16 vCPUs (Intel Xeon)."]}